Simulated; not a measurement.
{"formula": "NbCoSb", "space_group": "F-43m", "property": "vacancy", "of": {"defect": "Sb vacancy", "ends_as": "Nb on Sb's site beside a vacancy of Nb", "charge": 0}, "method": {"name": "r²SCAN supercell, relaxed in a fixed cell", "program": "dft", "known_error": "In 25 pure metals the vacancy's energy was 0.3 eV from the measured one on average and up to 1.1 eV off; no alloy or metallic compound was checked, and of magnetic compounds only two oxides, whose O vacancies were 0.3 and 0.9 eV too high."}, "notes": ["It is in a ferromagnetic supercell of 48 atoms that repeats every 10.3 Å.", "The values leave out spin–orbit coupling.", "The remaining notes are on the crystal's structure and ground state.", "r²SCAN puts the magnetic metals Cr, Fe and Co too low in energy beside many of their compounds, so one that has been made can seem unstable, most of all where that element is among its competing phases.", "r²SCAN can give a metal moments that are too large, or that the real one lacks, and can choose the wrong order."], "caution": "Some of these results are doubtful; see the notes after them.", "structure": {"cell": {"a": 5.947}, "sites": [["Nb", "4a", 0, 0, 0], ["Co", "4c", 0.25, 0.25, 0.25], ["Sb", "4b", 0.5, 0.5, 0.5]], "relaxed_in": "r²SCAN", "starting_structure": "a calculated one from the Materials Project"}, "values": {"formation_energy_with_its_atom_put_in_its_element_eV": -1.44, "the_same_with_no_atom_moved_eV": 2.5, "element_as": "rhombohedral Sb (space group R-3m)", "change_of_net_moment_muB": null}, "ground_state": {"method": "r²SCAN", "program": "dft", "energy_above_hull_meV_per_atom": 159, "magnetic_order": "ferromagnetic"}, "notes_on_the_results": {"notes": ["Since its energy is below zero, the perfect crystal would give up some Sb to the element.", "Relaxing moves the nearest atoms: 4 Co by 0.24 Å outwards on average; 6 Nb by 0.18 to 2.72 Å inwards. One Nb atom moves into the empty site and leaves its own, so the defect is an antisite beside a vacancy of Nb. The distances that shorten by 0.4 Å or more, to under 3.6 Å, are 1 Nb–Nb from 5.95 to 2.58 Å, 4 Nb–Nb from 4.21 to 2.81 Å and 2 Co–Nb from 4.93 to 2.94 Å.", "It changes the crystal's net moment by −15.39 μB. The supercell loses most of its net moment, so a lone defect's effect on the moment may be very different.", "One Nb lies 6.6 Å away, about as far as the supercell reaches, yet its bond to one Sb, which is 4.2 Å from the defect, goes from 2.98 to 3.11 Å. So the distortion may be that of the defect and its copies together, and a lone one's may differ. A learned potential (PET-OMat) gave DFT its first guess. It also pushed the atoms around this vacancy to look for other minima, and the lowest that it reached in that way led DFT to the form that counts. Such a search can miss a still lower one. Also relaxed: the same site from the undistorted crystal, 1.05 eV higher (its largest move is Nb's 0.80 Å and its shortest new contact is Nb–Nb at 3.07 Å). That comparison is only on the relaxation's coarser k-points."]}, "run_times": {"this_property": ["The learned potential PET-OMat, relaxations of a supercell with a vacancy (47 atoms, 1 defect position): 37 s on 16 vCPUs (AMD EPYC).", "r²SCAN relaxation in a fixed cell, 5 runs (3×3×3 k-mesh, spin-polarised): from 66 s to 4.3 min (both of those: 47 atoms, 8 steps) on 16 vCPUs, summing to 12 min.", "r²SCAN single point, 2 runs (3 atoms, spin-polarised): 4 s (432 k-points) and 9 s (3,456 k-points) on 4 vCPUs (AMD EPYC 9R45).", "r²SCAN single point (47 atoms, 3×3×3 k-mesh): 57 s on 4 vCPUs (Intel Xeon).", "r²SCAN single point, 2 runs (6×6×6 k-mesh): 2.0 min (47 atoms) and 8.3 min (48 atoms, spin-polarised) on 16 vCPUs.", "Together these used 6.3 vCPU-hours.", "Its runs, timed or not, include those on the perfect crystal, but not any shared ones behind its element's energy."]}}